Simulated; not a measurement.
{"formula": "YbRu3B2", "space_group": "P6/mmm", "property": "magnetic moments under pressure", "method": {"name": "r²SCAN, from cells of slightly less and more volume with the shape and atoms relaxed, at 0 K", "program": "dft", "known_error": "In our tests of r²SCAN on three strongly magnetic metals, the net moment's fall with pressure was within 12% of the measured one in two of them, but three times too small in YFe₂, and in 29 crystals whose d ln m/d ln V was 1 or more, another meta-GGA found no magnetic order in half, and typically differed by a factor of two in the rest."}, "notes": ["The values leave out spin–orbit coupling.", "The remaining notes are on the crystal's structure and ground state.", "r²SCAN binds trivalent Yb too weakly, by about 0.6 eV for each Yb atom beyond its usual error, and divalent YbCl₂ by 0.4, in our tests against measurement. It also puts Yb's filled 4f levels too high, which narrows the gap of a compound of divalent Yb or closes it.", "r²SCAN can give a metal moments that are too large, or that the real one lacks, and can choose the wrong order."], "caution": "The crystal's structure or ground state is in some doubt; see the notes after the results.", "structure": {"cell": {"a": 5.487, "c": 2.98}, "sites": [["Yb", "1a", 0, 0, 0], ["Ru", "3g", 0.5, 0, 0.5], ["B", "2c", "1/3", "2/3", 0]], "relaxed_in": "r²SCAN", "starting_structure": "a measured one from the Crystallography Open Database"}, "values": {"log_moment_slope_with_log_volume": 5.43, "hydrostatic_bulk_modulus_GPa": 226}, "ground_state": {"method": "r²SCAN", "program": "dft", "energy_above_hull_meV_per_atom": 0, "magnetic_order": "ferromagnetic", "kind_of_order_is_decided_in_this_method": false}, "notes_on_the_results": {"notes": ["With 2% less and more volume (steps of 0.02 in ln V), and the shape and atoms relaxed, in the same magnetic order, the pressure changes by +4.75 and −4.31 GPa, which is a bulk modulus of 226 GPa. Each 1% of volume changes a by 0.35% and c by 0.31%.", "The integral of the spin density's size, which is 0.18 μB per atom, changes by −8.36% when squeezed and by +13.37% when stretched, so d ln m/d ln V is 5.43. The net moment changes by −0.072 and +0.117 μB per formula unit.", "The remaining notes are on the crystal's structure and ground state.", "The magnetic order is undecided, since the lowest states are too close to rank with confidence.", "Spin–orbit coupling takes the ground state's density of states at the Fermi level from 0.98 to 1.40 per eV per atom. So large a change may come from a sharp peak, and is then unreliable."]}, "run_times": {"this_property": ["r²SCAN relaxation in a fixed cell, 5 runs (6 atoms, 1,377 k-points, spin-polarised, 1 step): 30 to 56 s each on 16 vCPUs (AMD EPYC), summing to 3.1 min."]}}